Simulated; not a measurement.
{"formula": "Er5Mg24", "space_group": "I-43m", "property": "relaxed structure and formation energy", "method": {"name": "r²SCAN", "program": "our DFT code", "known_error": "On compounds of trivalent lanthanides with 4f in the core in our tests, it missed measured volumes by 1.5% and five formation enthalpies by 0.1 eV per atom on average. Its competing phases and elements may have used any of our builds. Put on one zero, their energies agreed within 0.13 meV per atom in nine of ten, but about one magnetic run in fifty ended in another state."}, "notes": ["A learned potential took the relaxation's first steps, and DFT finished it. No distortion of lower symmetry was looked for, except any that an order of spins or orbitals brings, so the crystal may be unstable against one.", "The hull is built from a list of measured and predicted phases of these elements, in the same method. Most of those were relaxed by a learned potential and then loosely by DFT, which in a few left the potential's cell as it was.", "The states at the Fermi level are averaged over about 0.1 eV.", "A label such as Er1 counts that element's sites, in the structure's order.", "The formation energy is relative to hcp Er (taken without spin, though weak 5d moments would lower that metal by about 20 meV per atom in r²SCAN with 4f frozen) and hcp Mg.", "Our list of phases has no other structure of this formula, so none was compared.", "Er is calculated as trivalent, with its 4f electrons held in the core, so their moment and levels are left out. Its PAW file is pslibrary's, regenerated with an added f projector that was set by agreement with VASP.", "Holding 4f in the core leaves false steps in formation energy from one lanthanide to the next. The energy above the hull mostly cancels these steps. A frozen 4f shell overstates the lanthanides' contraction."], "structure": {"cell": {"a": 11.189}, "sites": [["Er", "2a", 0, 0, 0], ["Er", "8c", 0.1864, 0.1864, 0.1864], ["Mg", "24g", 0.0902, 0.0902, 0.7189], ["Mg", "24g", 0.1436, 0.1436, 0.467]], "relaxed_in": "r²SCAN", "before_relaxation": {"source": "a calculated one from the Materials Project", "space_group": "I-43m", "cell": {"a": 11.168}, "sites": [["Er", "2a", 0, 0, 0], ["Er", "8c", 0.1864, 0.1864, 0.1864], ["Mg", "24g", 0.0896, 0.0896, 0.72], ["Mg", "24g", 0.1436, 0.1436, 0.4671]]}}, "values": {"formation_energy_eV_per_atom": -0.049, "energy_above_hull_meV_per_atom": 0, "band_gap_eV": 0.0, "states_at_fermi_level_per_eV_per_atom": 0.6, "unenhanced_sommerfeld_coefficient_mJ_per_K2_per_mol_of_atoms": 1.42, "density_g_per_cm3": 3.37, "volume_Å3_per_atom": 24.15, "magnetic_order_without_4f_moments": "none", "dimensions_of_bonding": 3, "is_polar": false, "nearest_neighbours_Å": {"Mg–Mg": 2.86, "Er–Mg": 3.21}, "neighbours": {"Er1": "12 Mg at 3.45 Å and 4 Er at 3.61 Å", "Er2": "15 Mg at 3.21 to 3.64 Å and 1 Er at 3.61 Å", "Mg1": "8 Mg at 2.86 to 3.40 Å and 4 Er (2 at 3.44, 1 at 3.45 and 1 at 3.55 Å) [distorted icosahedron]", "Mg2": "11 Mg at 2.94 to 3.40 Å and 2 Er at 3.21 and 3.64 Å"}, "lowest_mixture_of_other_formulas": [{"formula": "ErMg3", "space_group": "Fm-3m", "share_of_atoms": 0.69, "formation_energy_eV_per_atom": -0.071, "structure_is_from": "the Materials Project"}, {"formula": "Mg", "share_of_atoms": 0.31}], "energy_above_that_mixture_meV_per_atom": 0}, "notes_on_the_results": {"notes": ["The relaxed crystal is itself among the listed phases, one from the Materials Project, and the Materials Project or the COD lists a sample in its space group.", "No moments survive from a start with parallel spins. The first, coarse run had moments, which died in the relaxation."]}, "run_times": {"relaxation_and_ground_state": ["The learned potential PET-OMat, first guess at the structure, which DFT may not use (29 atoms): 10 s on 4 vCPUs (AMD EPYC).", "Our DFT code, r²SCAN single point, 2 runs (29 atoms): 21 s (4×4×4 k-mesh, light settings) and 1.8 min (3×3×3 k-mesh, spin-polarised) on 4 vCPUs (AMD EPYC).", "Our DFT code, r²SCAN single point, 2 runs (29 atoms): 17 s (5×5×5 k-mesh) and 27 s (4×4×4 k-mesh, spin-polarised, light settings) on 16 vCPUs (AMD EPYC).", "Our DFT code, r²SCAN relaxation, 2 runs (29 atoms, 4×4×4 k-mesh, spin-polarised): 66 s (4 steps) and 76 s (5 steps) on 16 vCPUs (AMD EPYC).", "Our DFT code, r²SCAN single point with band energies (29 atoms, 4×4×4 k-mesh, bands at 32 k-points): 28 s on 16 vCPUs (AMD EPYC).", "Together these used 66 vCPU-minutes."]}}